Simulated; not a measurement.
{"formula": "InGaAlSb3", "space_group": "Imm2", "property": "point defect", "of": {"defect": "In vacancy"}, "method": {"name": "DD-RSH-CAM supercell at one k-point, with the atoms held where r²SCAN+rVV10 left them after a search in PBEsol, and corrected for its size", "program": "Our DFT code for the hybrid's energies, with VASP 6.6.1 for the search and the defect's orbitals, our DFT code for the band gap and the permittivities, and pydefect 0.10.1 for the correction", "known_error": "This sort of defect wasn't checked systematically, but donors' levels deeper than 0.1 eV were 0.4 eV from measured ones on average, and anion vacancies' 0.2 eV. Those checks against measurement, and any on this hybrid's levels in the notes, took its energies from VASP, and weren't repeated with our DFT code's, which are used here."}, "notes": ["Charges from +1 to −3 were calculated, in a supercell of 54 atoms whose images lie 13.3 Å apart. There, at one mean-value k-point, away from Γ, VASP relaxed 27 defect structures with PBEsol, and then, with r²SCAN+rVV10, the best at each charge that the defect held. A relaxation stops, often at its first step in the second functional, once it is predicted to gain under 4 meV more in the first or 8 meV in the second, and that gain is counted. One that runs out of steps may have up to 50 meV left. The size correction (after Kumagai and Oba) uses a static permittivity of 14.6 to 14.9 by axis.", "The remaining notes are on the crystal's structure and ground state.", "Without spin–orbit coupling, a narrow gap in r²SCAN+rVV10 of a compound of Sb, Te, Hg or Tl can be too wide as well as too narrow.", "With spin–orbit coupling a gap in r²SCAN+rVV10 is usually too narrow, so it needn't be nearer the real one than the gap without."], "caution": "Some of these results are doubtful; see the notes after them.", "values": {"host_band_gap_eV": 1.04, "stable_charges": null, "transition_levels": [{"charges": "+1/-1", "above_valence_band_eV": null, "below_conduction_band_eV": null}, {"charges": "-1/-2", "above_valence_band_eV": null, "below_conduction_band_eV": null}, {"charges": "-2/-3", "above_valence_band_eV": 0.76, "below_conduction_band_eV": 0.28}]}, "structure": {"cell": {"a": 4.417, "b": 4.424, "c": 18.834}, "sites": [["In", "2a", 0, 0, 0], ["Ga", "2a", 0, 0, 0.3305], ["Al", "2a", 0, 0, 0.6705], ["Sb", "2b", 0, 0.5, 0.2509], ["Sb", "2b", 0, 0.5, 0.5911], ["Sb", "2b", 0, 0.5, 0.9095]], "relaxed_in": "r²SCAN+rVV10", "starting_structure": "a calculated one from the Materials Project"}, "ground_state": {"method": "r²SCAN+rVV10", "program": "our DFT code", "energy_above_hull_meV_per_atom": 13, "magnetic_order": "none"}, "notes_on_the_results": {"notes": ["VASP then ran DD-RSH-CAM on five of the defect's structures and on the perfect cell, with the atoms held. Those are the states that were stable in r²SCAN or might become so, and the hybrid hasn't tested any other charge. The valence-band top is the perfect cell's highest level, moved by r²SCAN's step from its k-point to the true top, and the gap of 1.0 eV is DD-RSH-CAM's by our DFT code. These values leave out spin–orbit coupling, which narrows the ground state's gap by 0.20 eV. DD-RSH-CAM's share of exact exchange falls from 100% at short range to 8% at long range, which is the inverse of the crystal's electronic permittivity, and is half way between at 0.4 Å. Our DFT code then ran each of VASP's DD-RSH-CAM supercells again, with its own PAW files, starting from VASP's spins, and sought no other spin. The hybrid's energies and forces, the potentials for its size corrections and the perfect cell's levels are all our DFT code's. VASP's runs give only the shapes and heights of the defect's orbitals, which decide whether a state counts, and the atoms' shares of the spin.", "A hybrid can put a charge's structures and spins in another order than r²SCAN+rVV10 does, and tends to favour bonds between anions. So any other one that r²SCAN+rVV10 had relaxed was to be repeated too, if by r²SCAN+rVV10's differences of energy it would come within 0.2 eV of being stable in DD-RSH-CAM, or within 0.8 eV where it has more such bonds than r²SCAN+rVV10's choice. That added two runs, at a charge of −1, but none of them changes the stable states.", "The level (−2/−3) lies 0.76 eV above the valence-band top and 0.28 eV below the conduction-band bottom.", "At a charge of −3, its 4 nearest Sb (at first 2.79 Å away) move by 0.3 to 0.5 Å inwards. At a charge of −2, with one unpaired electron and 45% of the atoms' spin on two Sb, its 4 nearest Sb (at first 2.79 Å away) move by 0.2 to 0.6 Å inwards. At a charge of −1, its 4 nearest Sb (at first 2.79 Å away) move by 0.2 to 0.6 Å inwards. At a charge of +1, one Sb atom nearby moves 2.4 Å, into the empty site, and then has 3 Sb at 2.89 to 2.94 Å.", "At a charge of −1 and −2 a carrier has a wide orbital, which in so small a cell gains up to 0.12 eV too much by exchange with itself, so it may be bound that much less.", "At a charge of −1 or above, the vacancy's holes can bond the anions around it in many ways. So further starting structures brought those anions together, or moved one towards the empty site. The most promising new structures, if any, were also relaxed in r²SCAN+rVV10, and count where it finds them clearly lower. A still lower one isn't ruled out. That near the conduction-band bottom, and at so high a charge, (−2/−3) may not lie in the gap at all, given the error of the correction for the cell's size.", "At a charge of +1 it has in effect become Sb on In's site beside a vacancy of Sb. No barrier to that change was calculated, so a plain vacancy may persist, with other levels. Only the nearest neighbours are listed, so longer bonds may be left out.", "The study in r²SCAN has these doubts, which the hybrid hasn't tested. With the Fermi level at the valence-band top, Ga on In's site and a distant vacancy of Ga together cost 0.6 eV less, so there this vacancy may turn into such a pair.", "Separate calculations, on this crystal or similar ones, suggest that, at a charge of +1 or 0, the vacancy may have a lower structure than this search found. So the values that this is estimated to change most aren't given, and others may be off by some tenths of an eV. The other values and notes are for the structures that were found, which may persist behind a barrier that wasn't calculated."]}, "run_times": {"this_property": ["Our DFT code, r²SCAN DFPT permittivity and Born charges with their ground state (6 atoms, 200 k-points, further k-points of its own for the field's response): 41 s on 16 vCPUs (AMD EPYC).", "Our DFT code, RPA@r²SCAN dielectric matrix at one q-point with its ground state (6 atoms, 9 k-points, 768 empty bands, 150 eV screening cutoff): 25 s on 16 vCPUs (AMD EPYC).", "Our DFT code, DD-RSH-CAM single point (6 atoms, 72 k-points): 41 s on 16 vCPUs (AMD EPYC).", "Our DFT code, DD-RSH-CAM's screened stand-in single point with band energies (6 atoms, 72 k-points, bands at 2 k-points): 75 s on 16 vCPUs (AMD EPYC).", "Our DFT code, r²SCAN single point, 2 runs (6 atoms): 11 s (48 k-points) and 31 s (200 k-points) on 4 vCPUs (AMD EPYC).", "Our DFT code, r²SCAN single point with band energies, 2 runs (6 atoms, 147 k-points): 13 s (bands at 4 k-points) and 29 s (bands at 110 k-points) on 4 vCPUs (AMD EPYC).", "Our DFT code, HSE06 single point with band energies (6 atoms, 72 k-points, bands at 2 k-points): 49 s on 16 vCPUs (AMD EPYC).", "Our DFT code, r²SCAN single point with band energies (6 atoms, 147 k-points, bands at 4 k-points): 10 s on 4 vCPUs (AMD EPYC).", "Our DFT code, r²SCAN DFPT Γ-point phonons, permittivity and Born charges with their ground state (6 atoms, 200 k-points, further k-points of its own for the field's response): 73 s on 16 vCPUs (AMD EPYC).", "pydefect, finite-size charge corrections, 42 runs: 2 to 4 s each on 4 vCPUs, summing to 96 s.", "pydefect, finite-size charge corrections, 2 runs: 2 to 4 s each on 16 vCPUs (AMD EPYC).", "Our DFT code, DD-RSH-CAM single point of a supercell, 8 runs (1 k-point): from 1.8 min (53 atoms) to 12 min (53 atoms, spin-polarised) on 4 vCPUs (Intel Xeon), summing to 48 min.", "Its runs, timed or not, include those on the perfect crystal, and the semilocal search for the defect's structures."]}}